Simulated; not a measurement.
{"formula": "TiIrGa", "space_group": "P-62m", "property": "Mössbauer parameters", "of": {"nucleus": "193Ir"}, "method": {"name": "r²SCAN", "program": "dft", "known_error": "These runs use's own PAW data, which differ from the ground state's."}, "notes": ["Spin–orbit coupling is left out, which can move the gradients at and beside Ir. In our tests it moved some heavy elements' by next to nothing, and Bi's in Bi₂Se₃ by over half."], "values": {"sites": {"Ir1": {"isomer_shift_mm_per_s": -0.01, "quadrupole_splitting_mm_per_s": 5.1, "Vzz_1e21_V_per_m2": 33.1, "asymmetry": 0, "Vzz_axis": "along c"}, "Ir2": {"isomer_shift_mm_per_s": 1.06, "quadrupole_splitting_mm_per_s": 3.65, "Vzz_1e21_V_per_m2": 23.7, "asymmetry": 0, "Vzz_axis": "along c"}}, "mean_isomer_shift_mm_per_s": 0.7}, "structure": {"cell": {"a": 7.228, "c": 2.981}, "sites": [["Ti", "3f", 0.38, 0, 0], ["Ir", "1a", 0, 0, 0], ["Ir", "2d", "1/3", "2/3", 0.5], ["Ga", "3g", 0.7114, 0, 0.5]], "relaxed_in": "r²SCAN", "starting_structure": "a calculated one from the Alexandria database"}, "ground_state": {"method": "r²SCAN", "program": "dft", "energy_above_hull_meV_per_atom": 0, "magnetic_order": "none"}, "notes_on_the_results": {"notes": ["The parameters are for atoms at rest. Velocities are for the γ ray of 73 keV. The splitting has the sign of eQVzz, for the ground level's tabulated quadrupole moment Q of +751 mb (Stone, IAEA, INDC(NDS)-0833, 2021). A site's number counts its element's sites in the structure's order.", "By Löwdin's projections in the DFT code, Ir1's d orbitals hold 8.03 electrons, and dxy + dx²−y² − (dxz + dyz)/2 − dz² is +0.13, with z along the axis of Vzz; Ir2's d orbitals hold 7.98 electrons, and dxy + dx²−y² − (dxz + dyz)/2 − dz² is +0.08, with z along the axis of Vzz. These counts move charge from anions to cations, so they compare only between sites with like neighbours, and to about 0.03 electron. A positive imbalance makes Vzz more positive, but uneven p orbitals, which aren't counted, often outweigh it.", "The isomer shift is against Ir metal, from the density at the nucleus by a straight line that is fitted to the measured shifts of 7 sites. So few sites make the known error itself unsure, and five of them are complex ions, which we calculated in salts of our own choice."]}, "run_times": {"this_property": ["r²SCAN single point with electric field gradients (9 atoms, 3,888 k-points): 2.2 min on 4 vCPUs (Intel Xeon).", "r²SCAN single point with electric field gradients on a coarser k-mesh as a check (9 atoms, 1,701 k-points): 29 s on 4 vCPUs (Intel Xeon).", "r²SCAN single point (9 atoms, 833 k-points): 32 s on 4 vCPUs (AMD EPYC).", "Together these used 13 vCPU-minutes."]}}